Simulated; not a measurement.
{"formula": "Y4PtZn", "space_group": "F-43m", "property": "orbital make-up of the electronic states", "method": {"name": "r²SCAN, with Löwdin's projections of the states", "program": "our DFT code", "known_error": "In our tests on 61 crystals, our DFT code and VASP agreed within 0.05 eV on a centre and 1 point on a share nine times in ten, but another choice of orbitals often changes a share by 10 to 60% of itself, and typically moves a centre by 0.1 eV, or by 0.3 for an early metal's d and 0.7 for a metal's p."}, "notes": ["Our DFT code projects the states on free atoms' orbitals, made orthogonal by Löwdin's method, and our own script averages over energy, so counts and shares are approximate.", "A shell's centre is the mean energy of the middle 80% of its filled states, over all its element's atoms, and its marks are the means around their 10% and 90% points. Its count includes its share of the bonds, so a formally empty shell has one too.", "In our tests against measurement (in arXiv:1505.05245 and arXiv:2007.11150), r²SCAN put the d states of Zn and Cd 1.6 to 3.2 eV too high.", "Energies are from the Fermi level, and states are counted down to −12 eV, or −17 for Y 4d and Zn 3d. A shell may have gaps between its marks, so its centre is a mean and needn't be a level. Weight in a distant band can pull a mark far out, and the centre too.", "Densities of states are of both spins, and are converged to about 5%, except beside narrow peaks and in dips. Those at the Fermi level are averaged over about 0.1 eV, so beside a steep edge they take in its tail.", "The rest of the states lies in shells that aren't named, such as most elements' outer s, or in no orbital, as between the atoms. Most metals' empty p shells aren't projected on, so their neighbours' counts and shares take in part of that weight.", "The d shell of Y is wide enough to take in part of the neighbours' states, so its weight in the filled states and at the Fermi level can be too high.", "These states are calculated without spin–orbit coupling, which would split Pt 5d."], "values": {"filled_shells": {"Y 4d": {"electrons_per_atom": 2.1, "centre_eV": -1.53, "lower_mark_eV": -4.2, "upper_mark_eV": -0.2}, "Pt 5d": {"electrons_per_atom": 8.9, "centre_eV": -3.84, "lower_mark_eV": -4.3, "upper_mark_eV": -3.3}, "Zn 3d": {"electrons_per_atom": 10.0, "centre_eV": -6.9, "lower_mark_eV": -7.1, "upper_mark_eV": -6.7}}, "states_at_the_fermi_level_per_eV_per_atom": 0.8, "mean_states_per_eV_per_atom_in_ranges_from_the_fermi_level": {"−1.5 to 0 eV": 0.74, "−0.3 to 0 eV": 0.9, "0 to 0.3 eV": 0.88, "0 to 1.5 eV": 0.95}, "shares_at_the_fermi_level_percent": {"Y 4d": 68, "Pt 5d": 3, "the rest": 29}, "states_at_the_fermi_level_per_eV_per_atom_of_its_element": {"Y 4d": 0.81, "Pt 5d": 0.13, "Zn 3d": 0.01}}, "structure": {"cell": {"a": 13.526}, "sites": [["Y", "16e", 0.1069, 0.1069, 0.1069], ["Y", "24f", 0.3141, 0, 0], ["Y", "24g", 0.5585, 0.25, 0.25], ["Pt", "16e", 0.8943, 0.8943, 0.8943], ["Zn", "16e", 0.3293, 0.3293, 0.3293]], "relaxed_in": "r²SCAN", "starting_structure": "a calculated one from the Alexandria database"}, "ground_state": {"method": "r²SCAN", "program": "our DFT code", "energy_above_hull_meV_per_atom": 26, "magnetic_order": "none"}, "notes_on_the_results": {"notes": ["Within 1.5 eV of the Fermi level the density of states, per eV and atom and averaged over about 0.1 eV, is highest (1.63) at the upper end of that range. Within 1.5 eV of the Fermi level it is lowest (0.28) at −1.40 eV."]}, "run_times": {"this_property": ["Our DFT code, r²SCAN single point with density of states (24 atoms, 5×5×5 k-mesh, 9×9×9 k-mesh for the density of states): 1.7 min on 16 vCPUs (Intel Xeon)."]}}